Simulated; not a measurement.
{"formula": "Ta3CSe3", "space_group": "R-3", "property": "relaxed structure and formation energy", "method": {"name": "r²SCAN+rVV10", "program": "dft", "known_error": "On layered crystals in our tests, it missed measured formation enthalpies by 0.08 eV per atom and volumes by 1.9% on average. Its competing phases and elements may have used any of our builds. Put on one zero, their energies agreed within 0.13 meV per atom in nine of ten, but about one magnetic run in fifty ended in another state."}, "notes": ["The values with spin–orbit coupling rest on a further run, with no atom moved. All the others leave it out.", "The hull is built from a list of measured and predicted phases of these elements, in the same method. Most of those were relaxed by a learned potential and then loosely by DFT, which in a few left the potential's cell as it was.", "In our tests the cohesive energies of 22 transition metals missed by 0.4 eV per atom on average, and a compound carries its elements' errors in proportion.", "The states at the Fermi level are averaged over about 0.1 eV.", "The formation energy is relative to bcc Ta, graphite and trigonal Se.", "Our list of phases has no other structure of this formula, so none was compared."], "values": {"formation_energy_eV_per_atom": -0.803, "energy_above_hull_meV_per_atom": 82, "cohesive_energy_eV_per_atom": 6.64, "band_gap_eV": 0.0, "states_at_fermi_level_per_eV_per_atom": 0.39, "unenhanced_sommerfeld_coefficient_mJ_per_K2_per_mol_of_atoms": 0.91, "density_g_per_cm3": 10.2, "volume_Å3_per_atom": 18.41, "magnetic_order": "none", "formation_energy_with_spin_orbit_eV_per_atom": -0.802, "band_gap_with_spin_orbit_eV": 0.0, "states_at_fermi_level_with_spin_orbit_per_eV_per_atom": 0.41, "dimensions_of_bonding": 2, "is_polar": false, "nearest_neighbours_Å": {"Ta–C": 2.22, "Ta–Se": 2.51}, "neighbours": {"Ta": "2 C at 2.22 Å (96° apart), 3 Se (1 at 2.51 and 2 at 2.61 Å) and 9 Ta at 2.97 to 3.48 Å", "C": "6 Ta at 2.22 Å", "Se": "3 Ta (1 at 2.51 and 2 at 2.61 Å)"}, "lowest_mixture_of_other_formulas": [{"formula": "Ta2CSe2", "space_group": "R-3m", "share_of_atoms": 0.459, "formation_energy_eV_per_atom": -0.916, "structure_is_by_analogy": true}, {"formula": "Ta7Se12", "space_group": "C2/m", "share_of_atoms": 0.388, "formation_energy_eV_per_atom": -0.915, "structure_is_by_analogy": true}, {"formula": "Ta2C", "space_group": "P-3m1", "share_of_atoms": 0.153, "formation_energy_eV_per_atom": -0.715, "structure_is_from": "the Materials Project"}], "energy_above_that_mixture_meV_per_atom": 82}, "structure": {"cell": {"a": 5.713, "c": 27.359}, "sites": [["Ta", "18f", -0.0001, 0.3512, 0.0444], ["C", "6c", 0, 0, 0.3334], ["Se", "18f", -0.0002, 0.3298, 0.8923]], "relaxed_in": "r²SCAN+rVV10", "before_relaxation": {"source": "a calculated one from the Alexandria database", "space_group": "R-3", "cell": {"a": 5.736, "c": 29.905}, "sites": [["Ta", "18f", 0, 0.3519, 0.0409], ["C", "6c", 0, 0, 0.3333], ["Se", "18f", 0, 0.3295, 0.9002]]}}, "notes_on_the_results": {"notes": ["DFT reaches this structure both by itself and after a learned potential has taken the relaxation's first steps. No distortion of lower symmetry was looked for, except any that an order of spins or orbitals brings, so the crystal may be unstable against one.", "Through its 2 C and 3 Se, Ta shares edges with 5 Ta, and corners with 6 Ta (Ta–C/Se–Ta 84 to 175°).", "The strongest bonds, judged by their lengths, form layers, and the shortest contact between those is Se–Se at 3.74 Å.", "No lower state came from starting with parallel or opposed spins. The first, coarse run had moments, which died in the relaxation."]}, "run_times": {"relaxation_and_ground_state": ["The learned potential PET-MAD, first guess at the structure, which DFT may not use (14 atoms): 10 s on 4 vCPUs (AMD EPYC).", "r²SCAN+rVV10 single point, 2 runs (14 atoms, 32 k-points, spin-polarised): 14 to 21 s each on 4 vCPUs (Intel Xeon).", "r²SCAN+rVV10 single point, 10 runs (light settings): from 7 s (14 atoms, 196 k-points, spin-polarised) to 53 s (28 atoms, 100 k-points, spin-polarised) on 16 vCPUs, summing to 3.4 min.", "r²SCAN+rVV10 relaxation, 5 runs (14 atoms): from 8 s (64 k-points, 6 steps) to 72 s (196 k-points, spin-polarised, 8 steps) on 16 vCPUs (Intel Xeon), summing to 3.0 min.", "r²SCAN+rVV10 single point with band energies (14 atoms, 196 k-points, bands at 148 k-points): 25 s on 16 vCPUs (Intel Xeon).", "r²SCAN+rVV10 single point with density of states (14 atoms, 81 k-points, 648-point k-mesh for the density of states): 17 s on 16 vCPUs (Intel Xeon).", "r²SCAN+rVV10+SOC single point with density of states (14 atoms, 81 k-points, 648-point k-mesh for the density of states): 78 s on 16 vCPUs (Intel Xeon).", "Together these used 2.3 vCPU-hours."]}}